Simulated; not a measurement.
{"formula": "SrCu2AgSb2", "space_group": "P-3m1", "property": "relaxed structure and formation energy", "method": {"name": "r²SCAN", "program": "dft", "known_error": "On compounds other than oxides and halides in our tests, it missed measured formation enthalpies by 0.06 eV per atom and volumes by 1.6% on average. Its competing phases and elements may have used any of our builds. Put on one zero, their energies agreed within 0.13 meV per atom in nine of ten, but about one magnetic run in fifty ended in another state."}, "notes": ["A learned potential took the relaxation's first steps, and DFT finished it. No distortion of lower symmetry was looked for, except any that an order of spins or orbitals brings, so the crystal may be unstable against one.", "The values with spin–orbit coupling rest on a further run, with no atom moved. All the others leave it out.", "The hull is built from a list of measured and predicted phases of these elements, in the same method. Most of those were relaxed by a learned potential and then loosely by DFT, which in a few left the potential's cell as it was.", "In our tests the cohesive energies of 22 transition metals missed by 0.4 eV per atom on average, and a compound carries its elements' errors in proportion.", "The states at the Fermi level are averaged over about 0.1 eV.", "The formation energy is relative to fcc Sr (ferromagnetic in r²SCAN, unlike the real metal; the moments lower that metal by about 8 meV per Sr atom), fcc Cu, fcc Ag and rhombohedral Sb.", "Our list of phases has no other structure of this formula, so none was compared."], "values": {"formation_energy_eV_per_atom": -0.352, "energy_above_hull_meV_per_atom": 87, "cohesive_energy_eV_per_atom": 3.28, "band_gap_eV": 0.0, "states_at_fermi_level_per_eV_per_atom": 0.48, "unenhanced_sommerfeld_coefficient_mJ_per_K2_per_mol_of_atoms": 1.13, "density_g_per_cm3": 7.07, "volume_Å3_per_atom": 22.15, "magnetic_order": "none", "formation_energy_with_spin_orbit_eV_per_atom": -0.353, "band_gap_with_spin_orbit_eV": 0.0, "states_at_fermi_level_with_spin_orbit_per_eV_per_atom": 0.47, "dimensions_of_bonding": 3, "is_polar": false, "nearest_neighbours_Å": {"Cu–Sb": 2.66, "Cu–Ag": 2.75, "Sr–Sb": 3.33}, "neighbours": {"Sr": "6 Sb at 3.33 Å [octahedron, angles 83 to 97°]", "Cu": "4 Sb (3 at 2.66 and 1 at 2.83 Å) and 3 Ag at 2.75 Å", "Ag": "6 Cu at 2.75 Å and 6 Sb at 3.12 Å", "Sb": "4 Cu (3 at 2.66 and 1 at 2.83 Å), 3 Ag at 3.12 Å and 3 Sr at 3.33 Å"}, "shortest_distances_of_other_pairs_Å": {"Cu–Cu": 3.29, "Sr–Cu": 3.86, "Sr–Ag": 3.94}, "lowest_mixture_of_other_formulas": [{"formula": "SrAgSb", "space_group": "P6_3/mmc", "share_of_atoms": 0.5, "formation_energy_eV_per_atom": -0.879, "structure_is_by_analogy": true}, {"formula": "Cu", "share_of_atoms": 0.333}, {"formula": "Sb", "share_of_atoms": 0.167}], "energy_above_that_mixture_meV_per_atom": 87}, "structure": {"cell": {"a": 4.413, "c": 7.882}, "sites": [["Sr", "1a", 0, 0, 0], ["Cu", "2d", "1/3", "2/3", 0.3684], ["Ag", "1b", 0, 0, 0.5], ["Sb", "2d", "1/3", "2/3", 0.728]], "relaxed_in": "r²SCAN", "before_relaxation": {"source": "a calculated one from the Open Quantum Materials Database", "space_group": "P-3m1", "cell": {"a": 4.445, "c": 7.877}, "sites": [["Sr", "1a", 0, 0, 0], ["Cu", "2d", "1/3", "2/3", 0.3672], ["Ag", "1b", 0, 0, 0.5], ["Sb", "2d", "1/3", "2/3", 0.7292]]}}, "notes_on_the_results": {"notes": ["No lower state came from starting with parallel or opposed spins."]}, "run_times": {"relaxation_and_ground_state": ["The learned potential PET-MAD, first guess at the structure, which DFT may not use (6 atoms): 12 s on 4 vCPUs (Intel Xeon).", "r²SCAN single point, 9 runs: from 7 s (6 atoms, 288 k-points, light settings) to 21 s (12 atoms, 144 k-points, spin-polarised, light settings) on 4 vCPUs (AMD EPYC), summing to 1.8 min.", "r²SCAN single point, 2 runs (12 atoms, 144 k-points, spin-polarised, light settings): 12 s each on 16 vCPUs (AMD EPYC).", "r²SCAN relaxation (6 atoms, 375 k-points, 5 steps): 15 s on 4 vCPUs (AMD EPYC).", "r²SCAN relaxation (6 atoms, 847 k-points, 5 steps): 9 s on 16 vCPUs (AMD EPYC).", "r²SCAN single point with band energies (6 atoms, 375 k-points, bands at 202 k-points): 21 s on 4 vCPUs (AMD EPYC).", "r²SCAN single point with density of states (6 atoms, 196 k-points, 1,568-point k-mesh for the density of states): 13 s on 4 vCPUs (AMD EPYC).", "r²SCAN+SOC single point with density of states (6 atoms, 196 k-points, 1,568-point k-mesh for the density of states): 22 s on 16 vCPUs (AMD EPYC).", "Together these used 26 vCPU-minutes."]}}